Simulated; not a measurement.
{"formula": "KNaZnH4", "space_group": "P2_1/m", "property": "electric field gradients and quadrupole couplings", "method": {"name": "r²SCAN", "program": "dft", "known_error": "In our tests on 74 crystals, 83 quadrupole couplings of various elements lay typically 10% from the measured ones, and within 25% four times in five, though small ones can be far off."}, "notes": ["The gradients are for atoms at rest. Vzz is the tensor's principal value of largest size. A coupling is the size of eQVzz/h, for the isotope's tabulated quadrupole moment Q (Stone, IAEA, INDC(NDS)-0833, 2021). A site's number counts its element's sites in the structure's order.", "Our tests had no ²H.", "The remaining notes are on the crystal's structure and ground state.", "The gap in r²SCAN is typically 20 to 30% too narrow, by our tests."], "caution": "Some of these results are doubtful; see the notes after them.", "values": {"sites": {"K": {"Vzz_1e21_V_per_m2": 1.17, "asymmetry": 0.82, "isotope": "39K", "quadrupole_coupling_size_MHz": 1.71, "highest_NQR_line_MHz": 0.946}, "Na": {"Vzz_1e21_V_per_m2": -0.62, "asymmetry": 0.4, "Vzz_axis": "at 15° to the line to its nearest atom, an H", "isotope": "23Na", "quadrupole_coupling_size_MHz": 1.57, "highest_NQR_line_MHz": 0.805}, "Zn": {"Vzz_1e21_V_per_m2": 1.51, "asymmetry": 0.54, "isotope": "67Zn", "quadrupole_coupling_size_MHz": 4.46, "highest_NQR_line_MHz": 1.27}, "H1": {"Vzz_1e21_V_per_m2": 0.74, "asymmetry": 0.15, "isotope": "2H", "quadrupole_coupling_size_MHz": 0.051, "highest_NQR_line_MHz": 0.04}, "H2": {"Vzz_1e21_V_per_m2": 0.75, "asymmetry": 0.01, "isotope": "2H", "quadrupole_coupling_size_MHz": 0.052, "highest_NQR_line_MHz": 0.039}, "H3": {"Vzz_1e21_V_per_m2": 0.71, "asymmetry": 0.16, "isotope": "2H", "quadrupole_coupling_size_MHz": 0.049, "highest_NQR_line_MHz": 0.039}}}, "structure": {"cell": {"a": 5.043, "b": 5.531, "c": 7.42, "beta": 104.04}, "sites": [["K", "2e", 0.2228, 0.25, 0.1114], ["Na", "2e", 0.8029, 0.25, 0.5032], ["Zn", "2e", 0.3687, 0.25, 0.7067], ["H", "2e", 0.3132, 0.25, 0.4789], ["H", "2e", 0.6934, 0.25, 0.8027], ["H", "4f", 0.2189, 0.009, 0.7624]], "relaxed_in": "r²SCAN", "starting_structure": "a calculated one from the Alexandria database"}, "ground_state": {"method": "r²SCAN", "program": "dft", "energy_above_hull_meV_per_atom": 1, "magnetic_order": "none"}, "notes_on_the_results": {"notes": ["Where the asymmetry is near 1, Vzz's sign and axis say little."]}, "run_times": {"this_property": ["r²SCAN single point with electric field gradients (14 atoms, 200 k-points): 28 s on 4 vCPUs (Intel Xeon)."]}}